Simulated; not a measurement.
{"material": "amorphous SiO₂/largely crystalline HfO₂ with an oxide layer of 75% Ta and 25% V", "family": "dipole layers between amorphous silica and largely crystalline hafnia", "design": {"dopant": "Ta", "codopant": "V", "share": 25}, "added_cations_1e14_per_cm2": {"Ta": 5.44, "V": 1.81}, "method": "Learned potentials made this structure. NEP89 quenched the two films, and PET-MAD relaxed them, and then, with every mass set to 25 u, melted the middle of the stack at 5000 K, held it at 3200 K for 4.5 ps, cooled it to 1400 K in 9 ps and then to 100 K, and relaxed it. r²SCAN at 500 eV (PAW, Γ point, dipole correction) then relaxed it for up to 12 steps, towards 0.12 eV/Å. Atoms tagged 0 stayed where the potentials put them, and those tagged 2 moved as one body. The undoped stacks' and crystalline oxides' values were calculated beforehand in the DFT code, with the same PAW files. A threshold shift is the vacuum step of a blank, which is the same stack with a layer of HfO₂, less this stack's.", "check_against_measurements": "This method missed its check: for six elements, differences between mean shifts were 0.32 V off, where 0.25 was allowed and predicting no change gives 0.44. That supports a large change's direction, and not its size. The other quantities are unchecked. No measured shift was compared for V.", "limits": "There is no silicon channel, gate metal or fixed charge, and the layer was put at the interface by hand. The potentials have no explicit long-range electrostatics. PET-MAD's energies favour large dipoles more than r²SCAN's do, so it probably exaggerates differences between layers. The slab's free faces can set its gap. The melt's height is fixed by an assumed volume for each oxide, which the added thickness mostly repeats.", "note": "This is one small glass. Its step scatters from glass to glass by 0.6 to 1.2 V, depending on the layer, so only the mean of many is a prediction. A state's shares are as the DFT code divides it among the atoms, and another division would give other shares.", "zero_of_the_shifts": "The blank only adds HfO₂ to HfO₂, which should shift nothing, yet its vacuum step lies 0.26 ± 0.05 V from that of the stack with no layer, for an unknown cause. So the zero of these shifts is unsure by about that much, and those from the blank were mostly more negative than the measured ones. This layer's mean shift is negative from the blank and positive from the stack with no layer, so the calculation doesn't show which way it moves a threshold.", "threshold_shift_of_all_cells_V": {"mean": -0.199, "standard_error": 0.051, "cells": 126, "mean_from_the_stack_with_no_layer": 0.058}, "r2SCAN": {"vacuum_step_hafnia_less_silica_eV": -1.091, "slab_gap_eV": 2.316, "highest_filled_state_shares": {"Si": 0.04, "O": 0.94, "Hf": 0.0, "Ta": 0.01, "V": 0.0}, "lowest_empty_state_shares": {"Si": 0.0, "O": 0.28, "Hf": 0.02, "Ta": 0.04, "V": 0.66}, "threshold_shift_V": 0.13, "largest_force_left_eV_per_angstrom": 0.087, "dopants": {"Ta": {"effective_coordination_number": 4.95, "oxygen_bond_angstrom": 1.928, "share_of_its_oxygens_on_Si": 0.29, "share_of_its_oxygens_on_Hf": 0.57}, "V": {"effective_coordination_number": 3.89, "oxygen_bond_angstrom": 1.707, "share_of_its_oxygens_on_Si": 0.0, "share_of_its_oxygens_on_Hf": 0.75}}, "Si_O_Si_bridges": 44, "oxygens_on_one_Si": 8, "O_O_bonds": 0}, "structure_from_the_learned_potentials": {"cell_angstrom": [10.5, 10.5, 30.0], "elements": "Si O Si O O Si Si O Si O O O O Si O Si O O O O Si O Si O O Si Si Si O O O O Si O O Si O O O Si O O O Si O Si O O O O O O O Si Si O O O O O O O Si Si Si O Si O O Si O O Hf Hf Hf Hf Hf O O O Hf Hf O Hf Hf O O O O O O Hf O O O O O O Hf Hf O Hf O O O O O O Hf O O O Hf O Hf O Hf Hf O O O O O Hf O Hf O O O O O Hf Hf O Hf Hf O O O O O O O O O Ta O O O O O O Ta O O O O O O O O O O O Ta Ta Ta V Ta O V O", "tags": "1111001010010000000001011110000101010010101000101011001100011111111100112221222221112211211212121111121211121212221211212212121212211221211121221111111111111111111111111111", "positions_angstrom": [[7.03, 4.769, 9.207], [2.791, 9.278, 9.421], [8.433, 1.209, 11.932], [0.774, 9.484, 12.89], [0.617, 8.298, 5.86], [5.634, 7.336, 8.54], [5.095, 4.56, 11.444], [6.863, 6.361, 8.99], [8.057, 8.881, 12.897], [8.092, 10.269, 7.936], [0.619, 5.64, 5.995], [4.923, 7.842, 9.877], [3.835, 1.949, 5.369], [0.667, 4.243, 6.825], [4.625, 6.351, 7.714], [8.202, 0.136, 6.341], [4.425, 3.103, 7.611], [7.179, 9.641, 5.53], [0.771, 4.534, 8.424], [8.822, 2.155, 8.57], [4.677, 1.736, 8.449], [5.596, 4.308, 9.892], [8.435, 2.931, 7.203], [1.302, 0.578, 10.382], [6.437, 4.93, 12.284], [2.397, 6.112, 11.791], [4.255, 1.691, 11.593], [1.352, 7.004, 6.456], [7.817, 1.752, 6.218], [5.42, 7.312, 5.368], [9.778, 3.491, 6.503], [0.095, 8.898, 10.221], [3.579, 0.453, 6.012], [4.483, 3.201, 12.037], [2.006, 3.444, 6.393], [3.623, 8.492, 10.557], [9.753, 10.49, 5.861], [1.272, 7.04, 8.089], [2.48, 7.625, 11.24], [5.799, 8.831, 5.934], [4.42, 10.104, 14.319], [2.869, 7.014, 5.907], [2.929, 1.26, 12.542], [7.788, 0.97, 8.984], [6.238, 1.427, 8.773], [0.658, 9.84, 6.357], [8.135, 4.426, 10.384], [2.009, 0.063, 5.803], [9.824, 6.52, 9.726], [0.725, 9.852, 7.966], [8.095, 0.563, 10.491], [8.29, 0.012, 12.984], [3.978, 0.544, 7.59], [3.627, 3.347, 6.215], [9.737, 7.693, 10.861], [9.998, 1.67, 12.07], [5.976, 8.555, 7.527], [4.214, 4.76, 5.616], [7.401, 4.099, 7.726], [9.668, 2.998, 15.488], [8.306, 8.277, 11.372], [4.033, 1.647, 9.982], [7.821, 4.141, 11.971], [0.765, 5.926, 9.234], [5.198, 9.859, 12.896], [3.958, 5.643, 11.69], [1.235, 9.727, 9.461], [8.914, 4.505, 13.118], [4.566, 9.791, 5.451], [4.319, 6.324, 6.111], [9.642, 0.235, 16.196], [1.605, 5.429, 10.534], [6.863, 4.438, 23.1], [9.451, 2.685, 24.199], [4.2, 9.687, 24.192], [2.538, 4.584, 19.41], [9.453, 9.684, 24.196], [8.304, 0.938, 24.624], [5.454, 6.186, 22.616], [2.732, 6.187, 22.811], [1.617, 4.438, 23.103], [5.458, 6.08, 20.468], [6.687, 4.371, 20.895], [0.185, 2.559, 20.51], [9.45, 6.183, 24.198], [5.494, 4.44, 24.575], [9.248, 8.086, 20.885], [10.459, 7.889, 18.61], [0.244, 7.94, 24.565], [3.763, 6.523, 19.541], [8.087, 7.835, 16.942], [1.617, 7.938, 23.095], [5.238, 7.555, 15.988], [8.302, 4.438, 24.627], [1.451, 1.636, 16.692], [0.243, 4.433, 24.573], [9.24, 2.736, 19.024], [1.417, 0.889, 20.904], [2.283, 7.929, 19.008], [2.708, 0.824, 19.196], [4.141, 1.034, 20.603], [6.866, 7.932, 23.097], [1.701, 2.674, 19.163], [2.73, 2.69, 22.815], [6.682, 1.02, 21.002], [6.426, 8.844, 13.136], [2.953, 4.498, 17.353], [0.205, 2.68, 22.617], [5.346, 2.664, 20.458], [7.984, 6.184, 22.805], [6.176, 7.915, 20.895], [5.451, 2.696, 22.615], [6.867, 0.938, 23.097], [2.73, 9.688, 22.803], [10.408, 9.643, 20.402], [5.493, 0.939, 24.564], [3.037, 1.008, 15.005], [5.43, 9.764, 20.398], [8.304, 7.93, 24.624], [1.293, 6.052, 19.122], [7.979, 2.689, 22.81], [3.053, 7.941, 24.622], [9.376, 0.898, 20.819], [4.2, 2.689, 24.201], [3.772, 9.346, 19.38], [1.614, 0.937, 23.097], [6.76, 2.717, 18.921], [3.053, 0.936, 24.622], [3.284, 10.273, 16.542], [0.202, 9.689, 22.611], [5.494, 7.938, 24.568], [7.954, 1.005, 19.353], [6.681, 6.389, 16.705], [3.053, 4.441, 24.632], [4.202, 6.188, 24.201], [10.371, 6.529, 20.547], [5.453, 9.683, 22.608], [6.526, 10.196, 18.857], [5.492, 0.828, 12.23], [1.209, 4.365, 21.013], [0.209, 6.183, 22.618], [8.414, 4.811, 17.158], [0.244, 0.932, 24.571], [7.976, 9.685, 22.815], [0.292, 8.41, 15.788], [3.609, 8.505, 15.809], [10.348, 5.996, 15.001], [1.38, 9.87, 18.857], [9.136, 5.04, 20.12], [1.407, 8.028, 20.942], [10.448, 7.104, 12.166], [2.444, 8.209, 14.418], [1.058, 0.632, 12.256], [6.649, 5.876, 18.772], [9.037, 8.188, 13.944], [5.557, 4.487, 16.837], [4.148, 4.27, 20.584], [3.978, 2.62, 15.483], [2.69, 7.61, 17.094], [1.104, 1.225, 14.267], [7.572, 2.544, 12.158], [7.377, 5.661, 15.004], [4.152, 9.33, 11.806], [9.234, 10.124, 18.644], [9.639, 8.804, 17.194], [7.936, 4.298, 18.92], [9.012, 4.781, 15.01], [0.097, 1.528, 15.743], [0.553, 7.569, 13.94], [4.22, 2.41, 18.398], [4.231, 3.487, 16.998], [1.823, 6.065, 13.285]]}, "structure_after_r2SCAN": {"cell_angstrom": [10.5, 10.5, 30.0], "elements": "Si O Si O O Si Si O Si O O O O Si O Si O O O O Si O Si O O Si Si Si O O O O Si O O Si O O O Si O O O Si O Si O O O O O O O Si Si O O O O O O O Si Si Si O Si O O Si O O Hf Hf Hf Hf Hf O O O Hf Hf O Hf Hf O O O O O O Hf O O O O O O Hf Hf O Hf O O O O O O Hf O O O Hf O Hf O Hf Hf O O O O O Hf O Hf O O O O O Hf Hf O Hf Hf O O O O O O O O O Ta O O O O O O Ta O O O O O O O O O O O Ta Ta Ta V Ta O V O", "tags": "1111001010010000000001011110000101010010101000101011001100011111111100112221222221112211211212121111121211121212221211212212121212211221211121221111111111111111111111111111", "positions_angstrom": [[7.043, 4.774, 9.197], [2.83, 9.305, 9.383], [8.454, 1.3, 11.906], [0.762, 9.658, 12.8], [0.617, 8.298, 5.86], [5.634, 7.336, 8.54], [5.138, 4.627, 11.43], [6.863, 6.361, 8.99], [8.109, 8.982, 12.832], [8.092, 10.269, 7.936], [0.619, 5.64, 5.995], [4.95, 7.857, 9.881], [3.835, 1.949, 5.369], [0.667, 4.243, 6.825], [4.625, 6.351, 7.714], [8.202, 0.136, 6.341], [4.425, 3.103, 7.611], [7.179, 9.641, 5.53], [0.771, 4.534, 8.424], [8.822, 2.155, 8.57], [4.677, 1.736, 8.449], [5.616, 4.316, 9.884], [8.435, 2.931, 7.203], [1.348, 0.652, 10.306], [6.487, 5.014, 12.241], [2.436, 6.181, 11.779], [4.314, 1.772, 11.544], [1.352, 7.004, 6.456], [7.817, 1.752, 6.218], [5.42, 7.312, 5.368], [9.778, 3.491, 6.503], [0.161, 8.931, 10.201], [3.579, 0.453, 6.012], [4.537, 3.267, 12.029], [2.006, 3.444, 6.393], [3.662, 8.548, 10.534], [9.753, 10.49, 5.861], [1.272, 7.04, 8.089], [2.529, 7.695, 11.239], [5.799, 8.831, 5.934], [4.525, 10.294, 14.213], [2.869, 7.014, 5.907], [3.004, 1.337, 12.493], [7.788, 0.97, 8.984], [6.238, 1.427, 8.773], [0.658, 9.84, 6.357], [8.169, 4.441, 10.347], [2.009, 0.063, 5.803], [9.835, 6.544, 9.723], [0.725, 9.852, 7.966], [8.084, 0.604, 10.498], [8.332, 0.112, 12.968], [3.978, 0.544, 7.59], [3.627, 3.347, 6.215], [9.773, 7.749, 10.822], [10.011, 1.785, 11.961], [5.976, 8.555, 7.527], [4.214, 4.76, 5.616], [7.401, 4.099, 7.726], [9.769, 3.261, 15.435], [8.353, 8.363, 11.316], [4.02, 1.71, 9.957], [7.875, 4.221, 11.947], [0.77, 5.933, 9.229], [5.276, 9.967, 12.799], [3.992, 5.699, 11.666], [1.282, 9.772, 9.44], [8.992, 4.64, 13.041], [4.566, 9.791, 5.451], [4.319, 6.324, 6.111], [9.766, 0.543, 16.031], [1.639, 5.491, 10.526], [6.89, 4.821, 22.82], [9.478, 3.068, 23.919], [4.227, 10.07, 23.912], [2.583, 4.955, 19.118], [9.48, 10.067, 23.916], [8.331, 1.321, 24.344], [5.481, 6.569, 22.336], [2.759, 6.57, 22.531], [1.644, 4.821, 22.823], [5.486, 6.473, 20.186], [6.741, 4.743, 20.612], [0.195, 2.962, 20.227], [9.477, 6.566, 23.918], [5.521, 4.824, 24.295], [9.265, 8.428, 20.636], [10.479, 8.207, 18.4], [0.271, 8.323, 24.285], [3.792, 6.91, 19.284], [8.149, 8.162, 16.712], [1.644, 8.321, 22.815], [5.306, 7.846, 15.809], [8.329, 4.821, 24.347], [1.641, 1.921, 16.53], [0.27, 4.816, 24.293], [9.252, 3.057, 18.723], [1.426, 1.281, 20.621], [2.295, 8.301, 18.758], [2.689, 1.194, 18.899], [4.138, 1.422, 20.315], [6.893, 8.316, 22.817], [1.699, 3.06, 18.882], [2.756, 3.073, 22.535], [6.693, 1.392, 20.728], [6.479, 8.931, 13.047], [2.971, 4.832, 17.048], [0.232, 3.063, 22.337], [5.35, 3.026, 20.186], [8.011, 6.567, 22.525], [6.182, 8.308, 20.606], [5.478, 3.079, 22.336], [6.894, 1.321, 22.817], [2.756, 10.071, 22.524], [10.404, 10.008, 20.162], [5.52, 1.322, 24.284], [3.127, 1.263, 14.826], [5.422, 10.153, 20.117], [8.33, 8.314, 24.344], [1.328, 6.405, 18.868], [8.006, 3.072, 22.53], [3.08, 8.324, 24.342], [9.384, 1.276, 20.553], [4.227, 3.072, 23.921], [3.749, 9.733, 19.13], [1.641, 1.32, 22.817], [6.776, 3.086, 18.666], [3.08, 1.319, 24.343], [3.327, 10.516, 16.358], [0.229, 10.072, 22.331], [5.521, 8.321, 24.288], [7.966, 1.362, 19.086], [6.759, 6.698, 16.47], [3.08, 4.824, 24.352], [4.229, 6.571, 23.921], [10.4, 6.878, 20.281], [5.48, 10.066, 22.328], [6.485, 10.611, 18.568], [5.584, 0.907, 12.094], [1.295, 4.727, 20.746], [0.236, 6.566, 22.338], [8.449, 5.122, 16.963], [0.27, 1.316, 24.291], [8.003, 10.068, 22.535], [0.4, 8.725, 15.614], [3.665, 8.759, 15.611], [10.426, 6.226, 14.963], [1.347, 10.239, 18.582], [9.251, 5.271, 19.939], [1.418, 8.396, 20.677], [10.51, 7.194, 12.124], [2.53, 8.416, 14.198], [1.088, 0.788, 12.17], [6.72, 6.244, 18.537], [9.096, 8.302, 13.874], [5.598, 4.832, 16.598], [4.202, 4.656, 20.29], [4.088, 2.867, 15.247], [2.725, 7.867, 16.878], [1.165, 1.512, 14.129], [7.606, 2.634, 12.18], [7.46, 5.962, 14.786], [4.203, 9.43, 11.743], [9.195, 10.422, 18.416], [9.687, 9.128, 16.983], [7.959, 4.635, 18.751], [9.07, 5.04, 14.927], [0.232, 1.836, 15.628], [0.631, 7.741, 13.86], [4.249, 2.792, 18.133], [4.269, 3.832, 16.717], [1.873, 6.165, 13.276]]}, "run_times": ["melt and quench of 2 cells with the learned potential PET-MAD, 64 runs (172 atoms): 2,149 to 5,078 s each on 4 vCPUs (AMD EPYC, Intel Xeon).", "r²SCAN relaxation, 128 runs (172 atoms): 144 to 738 s each on 16 vCPUs (AMD EPYC, Intel Xeon).", "HSE06 single point, 4 runs (172 atoms): 580 to 1,245 s each on 16 vCPUs (AMD EPYC, Intel Xeon)."]}